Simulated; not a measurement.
{"formula": "Ti2VSbN", "space_group": "Cmcm", "property": "magnetic ground state among collinear orders", "method": {"name": "r²SCAN", "program": "dft", "known_error": "On metals of V to Ni other than oxides and halides in our tests, it told rightly whether a magnet has a net moment or is an antiferromagnet in 82 of 96, made strong magnets' net moments 14% too large on average, and gave moments to 13 of 22 that have no magnetic order. Its competing phases and elements may have used any of our builds. Put on one zero, their energies agreed within 0.13 meV per atom in nine of ten, but about one magnetic run in fifty ended in another state."}, "notes": ["The moments are spins alone, and a site's is that within a sphere whose radius is about 0.4 of its atom's shortest bond.", "The values with spin–orbit coupling rest on a further run, with no atom moved and the spins started along c. All the others leave it out.", "Plain r²SCAN's moments in the antiferromagnetic metals that we tested were about right where the measured ones are large, but 1 to 2 μB too high where those are about 2 μB or less. Plain r²SCAN also gives moments, small or large, to many metals that have no magnetic order."], "caution": "Some of these results are doubtful; see the notes after them.", "structure": {"cell": {"a": 3.103, "b": 11.877, "c": 7.899}, "sites": [["Ti", "8f", 0, 0.3879, 0.0551], ["V", "4c", 0, 0.0374, 0.25], ["Sb", "4c", 0, 0.7337, 0.25], ["N", "4a", 0, 0, 0]], "relaxed_in": "r²SCAN", "starting_structure": "a calculated one, made by putting other elements into a structure from the Materials Project or the Crystallography Open Database and relaxing it with the learned potential PET-OMat"}, "values": {"magnetic_order": "antiferromagnetic", "kind_of_order_is_decided_in_this_method": true, "net_moment_μB_per_formula_unit": 0.0, "site_moments_μB": {"Ti": [0.05, -0.05], "V": [1.15, -1.15]}, "with_spin_orbit": {"sizes_of_spin_moments_μB": {"V": 1.15}}, "without_it_on_the_same_k_points": {"sizes_of_spin_moments_μB": {"V": 1.15}}, "list_of_orders": [{"order": "the ground state's order (spins opposed in all of the V–V pairs at 3.12 Å, all at 4.00 Å and half at 6.15 Å)", "energy_meV_per_magnetic_atom": -32}, {"order": "spins opposed in none of the V–V pairs at 3.12 Å, all at 4.00 Å and all at 6.15 Å", "energy_meV_per_magnetic_atom": -19.1}, {"order": "spins opposed in half of the V–V pairs at 3.12 Å, all at 4.00 Å and 1/4 at 6.15 Å (0.9 μB on V)", "energy_meV_per_magnetic_atom": -18.5}, {"order": "spins opposed in none of the V–V pairs at 3.12 Å, all at 4.00 Å and none at 6.15 Å (0.9 μB on V)", "energy_meV_per_magnetic_atom": -16.4}, {"order": "parallel spins (0.4 μB on V)", "energy_meV_per_magnetic_atom": 0}]}, "ground_state": {"method": "r²SCAN", "program": "dft", "energy_above_hull_meV_per_atom": 80}, "notes_on_the_results": {"notes": ["By their coarse meshes of k-points, the list's energies can be several meV off.", "Spins are opposed in all of the V–V pairs at 3.10 Å and in all at 4.05 Å. The spins form alternating (112) layers, 2.4 Å apart. The pairs that N bridges at over 140° are V–N–V at 4.05 Å (180°), all opposed.", "This is the lowest state found from 12 collinear starts. The list's distances and energies, per V, are from rougher runs with fewer k-points, on the structure relaxed from parallel spins. With the two compared states relaxed and with the full k-points, this state lies 47 meV per V below parallel spins. The list leaves out further states, from −11.3 up."]}}